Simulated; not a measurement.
{"material": "amorphous Ti₄₀La₃₄Al₂₆ oxide", "nominal_atomic_percent": {"Al": 9.63, "La": 12.59, "O": 62.96, "Ti": 14.81}, "how_its_cells_were_made": "The learned potential PET-MAD-S 1.6 cooled 6 melts of about 99 atoms (starting temperature 3500 to 4200 K) at 78 to 92 K/ps, with its pressure corrected to DFT's, to 45% of their starting temperature, and then to 300 K in a few ps. VASP, in r²SCAN+rVV10 without spin, then relaxed each glass's atoms and volume at 0 K. Springs kept the hot anions from pairing. So fast a quench leaves more disorder than a real glass has, and the composition may really crystallise or unmix.", "cell": "Number 5 of 6. One cell's values scatter about the glass's.", "atoms_in_the_cell": {"Al": 10, "La": 12, "O": 63, "Ti": 15}, "structure": {"method": "A learned potential's quench, last relaxed in r²SCAN+rVV10 by our DFT code.", "cubic_cell_side_angstrom": 11.006, "positions_angstrom": {"Al": [[0.85, 6.87, 5.39], [5.46, 2.41, 4.55], [2.18, 9.16, 9.12], [0.25, 1.33, 6.07], [4.23, 4.1, 7.9], [5.02, 4.37, 2.03], [9.93, 4.26, 10.66], [0.13, 6.88, 9.4], [9.55, 7.27, 0.87], [3.61, 1.08, 6.43]], "La": [[1.3, 1.6, 8.92], [4.12, 1.68, 0.39], [2.22, 3.67, 5.11], [6.4, 4.62, 10.18], [9.49, 9.77, 7.31], [10.17, 9.48, 3.75], [7.97, 2.36, 1.84], [3.84, 7.04, 0.07], [5.54, 9.4, 7.34], [3.77, 9.95, 3.51], [5.28, 6.19, 4.79], [9.05, 5.88, 4.01]], "O": [[4.84, 0.6, 7.64], [0.2, 9.87, 1.73], [5.75, 10.0, 4.97], [7.2, 7.29, 4.01], [0.56, 5.48, 8.42], [2.64, 10.56, 10.14], [9.34, 8.88, 0.22], [10.13, 3.23, 9.18], [3.96, 1.51, 4.75], [2.12, 2.76, 10.72], [8.12, 0.35, 0.48], [9.57, 3.63, 3.16], [0.64, 2.99, 6.9], [3.71, 8.32, 8.78], [7.73, 0.5, 8.11], [8.19, 6.71, 1.76], [5.67, 5.94, 1.66], [5.83, 0.37, 10.19], [3.74, 4.4, 0.84], [2.58, 8.64, 1.55], [3.34, 2.76, 7.14], [4.73, 7.44, 6.58], [1.41, 7.88, 10.04], [3.76, 5.56, 9.01], [6.74, 1.5, 3.74], [8.99, 2.95, 6.63], [9.86, 7.75, 8.55], [1.85, 6.29, 3.99], [0.02, 10.57, 5.59], [0.15, 5.23, 5.69], [7.46, 9.6, 2.51], [8.46, 10.46, 5.1], [1.83, 3.32, 2.64], [2.53, 0.39, 1.79], [7.6, 8.28, 7.22], [5.88, 3.08, 1.22], [0.01, 3.72, 0.92], [1.08, 9.69, 7.89], [7.26, 4.81, 5.08], [7.18, 6.7, 9.6], [3.46, 5.21, 6.46], [10.29, 7.68, 5.2], [5.89, 4.83, 7.6], [8.32, 3.95, 0.18], [1.88, 6.07, 1.22], [10.69, 7.29, 2.32], [4.88, 2.85, 9.27], [6.13, 2.6, 6.17], [1.87, 7.58, 6.65], [4.85, 7.89, 3.12], [0.11, 0.12, 10.48], [1.6, 8.94, 4.26], [10.36, 0.93, 7.66], [4.83, 3.92, 3.73], [5.9, 8.57, 0.58], [0.41, 2.05, 4.46], [1.87, 0.76, 6.57], [7.36, 2.92, 8.72], [3.46, 10.08, 6.02], [10.18, 6.07, 10.68], [10.08, 1.14, 2.08], [5.33, 0.06, 1.82], [8.77, 5.31, 7.45]], "Ti": [[6.08, 1.43, 8.7], [3.36, 6.77, 7.53], [10.58, 4.46, 7.3], [9.85, 10.6, 0.6], [6.59, 7.64, 2.29], [1.73, 10.22, 0.78], [8.92, 2.05, 8.16], [10.97, 2.59, 2.76], [1.87, 4.08, 1.01], [1.51, 7.29, 2.5], [1.69, 9.72, 6.11], [7.06, 10.67, 4.05], [8.23, 6.92, 8.22], [7.22, 3.95, 6.67], [6.51, 10.29, 0.76]]}}, "density": {"method": "The volume that VASP's r²SCAN+rVV10 gave after the learned potential's quench.", "known_error": "It was 4% from the measured density (root mean square) in 45 oxide glasses and dense films.", "g_per_cm3": 4.56}, "thermal_conductivity": {"method": "Calculated by the harmonic theory of Allen and Feldman, in r²SCAN+rVV10 without spin, by our plane-wave PAW DFT code. That relaxed the cell's atoms again at its volume, to 0.003 eV/Å, and found its force constants by perturbation theory, at 500 eV and Γ. They were interpolated to 4×4×4 wavevectors, with the long-ranged forces of the Born charges. A mode's diffusivity sums its couplings to the others by the heat flux, and we gave that sum's delta function a Gaussian's standard deviation of 1.2 meV, which is four spacings of the lower half of the modes. The modes have Bose–Einstein statistics, and the structure is frozen at every temperature. Anharmonicity, the long free paths of sound waves, any electrons' heat and a film's interfaces are left out.", "known_error": "It usually reads low, and it failed its check on films. For about 55 bulk oxide glasses at room temperature, it gave a median 0.8 of the measured value, and 0.65 to 1.1 for eight in ten. About a quarter of those were measured as diffusivities, which we multiplied by our own heat capacities. For 19 oxide and nitride films the median was 0.8 too, but that range was 0.5 to 1.6, and it predicted the changes between one laboratory's films no better than assuming none. In–Zn and In–Ga–Zn oxides read 0.45 to 0.75, and no oxide of Hf or Zr could be checked. Other temperatures are nearly unchecked, and the cold values can be much lower still, as Si₃N₄'s was at 100 K.", "at_300_k_w_per_m_k": 0.854, "along_x_y_and_z_at_300_k_w_per_m_k": [0.87, 0.895, 0.798], "by_temperature_w_per_m_k": {"100 K": 0.41, "150 K": 0.574, "200 K": 0.697, "250 K": 0.788, "300 K": 0.854, "400 K": 0.94, "500 K": 0.989, "600 K": 1.02}}, "dielectric_response": {"method": "Perturbation theory in r²SCAN+rVV10 by our DFT code, on a shifted 2×2×2 mesh, with the ions' part from the harmonic modes at Γ. One soft mode can dominate that part in a cell.", "known_error": "These weren't themselves checked against measurements. In 356 oxide cells both constants were a median 2% above those of a method in VASP, whose static constant erred by about 25% against measured oxides. That one was 1.6 to 1.8 times too high for five of nine films with much La or Zr, and only 0.4 to 0.6 of the four highest measured constants, those of Nb₂O₅, SrTa₂O₆, LaLuO₃ and a bismuth borate.", "electronic_dielectric_constant": 4.07, "static_dielectric_constant": 20.7, "mean_born_charges_e": {"Al": 2.96, "La": 4.27, "O": -2.31, "Ti": 4.3}}, "run_times": ["r²SCAN+rVV10 relaxation, perturbation theory with a field and Allen–Feldman sums in our DFT code (100 atoms): 355 s on 16 vCPUs (AMD EPYC)."]}